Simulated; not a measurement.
{"formula": "MnTaV2O8", "space_group": "Cmmm", "property": "electric field gradients and quadrupole couplings", "method": {"name": "r²SCAN+U (U = 1.7 eV on Mn and 1 eV on V)", "program": "dft", "known_error": "In our tests on 74 crystals, none a known magnet or with a U, 83 quadrupole couplings lay typically 10% from the measured ones, but small ones can be far off, and in four salts with nearly degenerate d orbitals Fe's Mössbauer splittings were mostly 1.6 to 3 times too large."}, "notes": ["The gradients are for atoms at rest. Vzz is the tensor's principal value of largest size. A coupling is the size of eQVzz/h, for the isotope's tabulated quadrupole moment Q (Stone, IAEA, INDC(NDS)-0833, 2021). A site's number counts its element's sites in the structure's order.", "Spin–orbit coupling is left out, which can move the gradients at and beside Ta. In our tests it moved some heavy elements' by next to nothing, and Bi's in Bi₂Se₃ by over half.", "The gradients are those of the magnetic state, whose order, uneven filling of the orbitals or slight distortion can give a site a gradient or an asymmetry that the structure's symmetry forbids. Where it makes a site's atoms differ, the largest is given. An NQR line leaves out the hyperfine field of that order, which would split it.", "The remaining notes are on the crystal's structure and ground state.", "In our tests on oxides, the gap in r²SCAN with a U missed measured ones by 0.5 eV on average, and was about as often too wide as too narrow.", "r²SCAN+U can choose the wrong magnetic order, or give one to a crystal that really has none."], "caution": "Some of these results are doubtful; see the notes after them.", "structure": {"cell": {"a": 6.422, "b": 6.388, "c": 6.09}, "sites": [["Mn", "2a", 0, 0, 0], ["Ta", "2d", 0, 0, 0.5], ["V", "4l", 0, 0.5, 0.2437], ["O", "4i", 0, 0.3053, 0], ["O", "4j", 0, 0.306, 0.5], ["O", "8o", 0.2075, 0, 0.2588]], "relaxed_in": "r²SCAN+U (U = 1.7 eV on Mn and 1 eV on V)", "starting_structure": "a calculated one from the Alexandria database"}, "values": {"sites": {"Mn": {"Vzz_1e21_V_per_m2": 4.72, "asymmetry": 0.14, "isotope": "55Mn", "quadrupole_coupling_size_MHz": 37.6, "highest_NQR_line_MHz": 11.3}, "Ta": {"Vzz_1e21_V_per_m2": -17.8, "asymmetry": 0.69, "isotope": "181Ta", "quadrupole_coupling_size_MHz": 1361, "highest_NQR_line_MHz": 277}, "V": {"Vzz_1e21_V_per_m2": 5.02, "asymmetry": 0.78, "Vzz_axis": "along a (towards a neighbouring O)", "isotope": "51V", "quadrupole_coupling_size_MHz": 6.32, "highest_NQR_line_MHz": 1.26}, "O1": {"Vzz_1e21_V_per_m2": 5.22, "asymmetry": 0.64, "isotope": "17O", "quadrupole_coupling_size_MHz": 3.23, "highest_NQR_line_MHz": 0.906}, "O2": {"Vzz_1e21_V_per_m2": -2.97, "asymmetry": 0.99, "isotope": "17O", "quadrupole_coupling_size_MHz": 1.84, "highest_NQR_line_MHz": 0.487}, "O3": {"Vzz_1e21_V_per_m2": 4.03, "asymmetry": 0.9, "isotope": "17O", "quadrupole_coupling_size_MHz": 2.5, "highest_NQR_line_MHz": 0.671}}}, "ground_state": {"method": "r²SCAN+U", "program": "dft", "energy_above_hull_meV_per_atom": 47, "magnetic_order": "ferromagnetic"}, "notes_on_the_results": {"notes": ["By Löwdin's projections, V's d orbitals hold 3.11 electrons, and dxy + dx²−y² − (dxz + dyz)/2 − dz² is +0.53, with z along the axis of Vzz. These counts move charge from anions to cations, so they compare only between sites with like neighbours, and to about 0.03 electron. A positive imbalance makes Vzz more positive, but uneven p orbitals, which aren't counted, often outweigh it.", "Where the asymmetry is near 1, Vzz's sign and axis say little.", "The remaining notes are on the crystal's structure and ground state.", "The gap depends on the magnetic order: on the k-points of the final runs in r²SCAN+U, an order with opposed spins at +5.5 meV per Mn or V atom has a gap about 0.5 eV wider than the given order's.", "The electrons with a U may settle in several states, and this is the lowest that a search found in this cell."]}, "run_times": {"this_property": ["r²SCAN+U single point with electric field gradients (12 atoms, 288 k-points, spin-polarised): 87 s on 4 vCPUs (Intel Xeon).", "r²SCAN+U single point (12 atoms, 288 k-points, spin-polarised): 1.8 min on 4 vCPUs (Intel Xeon).", "Together these used 13 vCPU-minutes."]}}